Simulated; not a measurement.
{"formula": "CdIn4Sb4Se", "space_group": "R3m", "property": "a calculation that gave no result", "of": {"calculation": "an absorption spectrum with spin–orbit coupling", "settings": {"gap": "HSE06", "wavelength": 589, "thickness": 500}}, "method": {"name": "an absorption spectrum with spin–orbit coupling, for the crystal as relaxed in r²SCAN+rVV10", "program": "dft"}, "notes": ["The remaining notes are on the crystal's structure and ground state.", "The ground state's two gaps alone don't show whether spin–orbit coupling has inverted the bands."], "caution": "The crystal's structure or ground state is in some doubt; see the notes after the results.", "structure": {"cell": {"a": 4.57, "c": 55.59}, "sites": [["Cd", "3a", 0, 0, 0], ["In", "3a", 0, 0, 0.1983], ["In", "3a", 0, 0, 0.3957], ["In", "3a", 0, 0, 0.5997], ["In", "3a", 0, 0, 0.7968], ["Sb", "3a", 0, 0, 0.1473], ["Sb", "3a", 0, 0, 0.5487], ["Sb", "3a", 0, 0, 0.7458], ["Sb", "3a", 0, 0, 0.9501], ["Se", "3a", 0, 0, 0.3484]], "relaxed_in": "r²SCAN+rVV10", "starting_structure": "a calculated one, made by putting other elements into a structure from the Materials Project or the Crystallography Open Database and relaxing it with the learned potential PET-OMat"}, "ground_state": {"method": "r²SCAN+rVV10", "program": "dft", "energy_above_hull_meV_per_atom": 18, "magnetic_order": "none"}, "notes_on_the_results": {"notes": ["With spin–orbit coupling r²SCAN's bands have no gap, against 0.08 eV without it, and a metal's spectrum with the coupling hasn't been set up here.", "The remaining notes are on the crystal's structure and ground state.", "In r²SCAN+rVV10, a gap as narrow as this crystal's is often half the real one, or less."]}, "run_times": {"this_calculation": ["r²SCAN single point, 2 runs (10 atoms): 6 s (25 k-points) and 20 s (289 k-points) on 4 vCPUs (AMD EPYC).", "r²SCAN single point with band energies (10 atoms, 169 k-points, bands at 88 k-points): 12 s on 16 vCPUs (AMD EPYC).", "r²SCAN single point with band energies, 2 runs (10 atoms, 169 k-points, bands at 3 k-points): 14 s each on 4 vCPUs (AMD EPYC).", "r²SCAN+SOC single point with band energies (10 atoms, 100 k-points, with a search for the band edges over many further k-points): 56 s on 16 vCPUs (AMD EPYC).", "Together these used 22 vCPU-minutes."]}}